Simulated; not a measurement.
{"formula": "OsGe2", "space_group": "C2/m", "property": "cell", "units": {"volume": "Å³ per atom", "a": "Å", "b": "Å", "c": "Å", "β": "degrees"}, "notes": ["A calculated cell leaves out zero-point and thermal expansion, unless its method names them.", "The starting structure is a calculated one from the Materials Project, with 6 atoms in the primitive cell.", "A method without structure_from relaxed the crystal itself. Its time sums all of its runs on this crystal, with any search of magnetic orders. A method with structure_from starts from that ground state, whose runs its time leaves out, and so does one with relaxed_again_from, which then relaxes the crystal by its own method. Runs on elements and free atoms, which many crystals share, are mostly left out too. Machines differ, so like runs' times can differ severalfold. K-points are counted before symmetry."], "calculated": {"learned potentials": [{"method": "MACE-MPA-0 (a learned potential that was trained on PBE), at its own relaxed structure and not DFT's", "program": "UPET 0.3.1; MACE 0.3.16; ASE 3.30", "calculation": "a look by learned potentials", "values": {"volume": 15.94}, "vCPU_hours": 0.25, "longest_run": "The learned potentials MACE-MPA-0, PET-MAD, PET-OMat and PET-OMATPES, relaxation in each (40 atoms): 40 s on 4 vCPUs (AMD EPYC)", "time_is_shared_with": ["PET-MAD", "PET-OMATPES", "PET-OMat"]}, {"method": "PET-MAD (a learned potential that was trained on r²SCAN), at its own relaxed structure and not DFT's", "program": "UPET 0.3.1; MACE 0.3.16; ASE 3.30", "calculation": "a look by learned potentials", "values": {"volume": 15.74}, "vCPU_hours": 0.25, "longest_run": "The learned potentials MACE-MPA-0, PET-MAD, PET-OMat and PET-OMATPES, relaxation in each (40 atoms): 40 s on 4 vCPUs (AMD EPYC)", "time_is_shared_with": ["PET-OMATPES", "PET-OMat", "MACE-MPA-0"]}, {"method": "PET-OMat (a learned potential that was trained on PBE), at its own relaxed structure and not DFT's", "program": "UPET 0.3.1; MACE 0.3.16; ASE 3.30", "calculation": "a look by learned potentials", "values": {"volume": 16.01}, "vCPU_hours": 0.25, "longest_run": "The learned potentials MACE-MPA-0, PET-MAD, PET-OMat and PET-OMATPES, relaxation in each (40 atoms): 40 s on 4 vCPUs (AMD EPYC)", "time_is_shared_with": ["PET-MAD", "PET-OMATPES", "MACE-MPA-0"]}, {"method": "PET-OMATPES (a learned potential that was trained on r²SCAN), at its own relaxed structure and not DFT's", "program": "UPET 0.3.1; MACE 0.3.16; ASE 3.30", "calculation": "a look by learned potentials", "values": {"volume": 15.7}, "vCPU_hours": 0.25, "longest_run": "The learned potentials MACE-MPA-0, PET-MAD, PET-OMat and PET-OMATPES, relaxation in each (40 atoms): 40 s on 4 vCPUs (AMD EPYC)", "time_is_shared_with": ["PET-MAD", "PET-OMat", "MACE-MPA-0"]}], "the local density approximation": [{"method": "LDA", "program": "our DFT code", "values": {"volume": 15.22, "a": 8.933, "b": 3.073, "c": 7.618, "β": 119.15}, "vCPU_hours": 0.19, "longest_run": "Our DFT code, LDA single point with band energies (6 atoms, 525 k-points, bands at 2,243 k-points): 18 s on 16 vCPUs (AMD EPYC)"}], "GGAs": [{"method": "AM05", "program": "VASP 6.6.1", "values": {"volume": 15.4, "a": 8.984, "b": 3.078, "c": 7.649, "β": 119.11}}, {"method": "BLYP", "program": "our DFT code", "values": {"volume": 17.12, "a": 9.224, "b": 3.232, "c": 7.899, "β": 119.28}, "vCPU_hours": 0.14, "longest_run": "Our DFT code, BLYP relaxation (6 atoms, 450 k-points, 7 steps): 14 s on 4 vCPUs (AMD EPYC)"}, {"method": "PBE", "program": "VASP 6.6.1", "values": {"volume": 16.1, "a": 9.097, "b": 3.134, "c": 7.76, "β": 119.16}}, {"method": "PBE", "program": "our DFT code", "values": {"volume": 16.07, "a": 9.092, "b": 3.132, "c": 7.757, "β": 119.17}, "vCPU_hours": 0.22, "longest_run": "Our DFT code, PBE single point with band energies (6 atoms, 525 k-points, bands at 2,243 k-points): 19 s on 16 vCPUs (Intel Xeon)"}, {"method": "PBEsol", "program": "our DFT code", "values": {"volume": 15.51, "a": 8.997, "b": 3.089, "c": 7.666, "β": 119.15}, "vCPU_hours": 0.22, "longest_run": "Our DFT code, PBEsol single point with band energies (6 atoms, 525 k-points, bands at 2,243 k-points): 26 s on 16 vCPUs (Intel Xeon)"}, {"method": "PBEsol", "program": "VASP 6.6.1", "values": {"volume": 15.52, "a": 8.998, "b": 3.091, "c": 7.665, "β": 119.12}}, {"method": "revPBE", "program": "our DFT code", "values": {"volume": 16.26, "a": 9.127, "b": 3.145, "c": 7.787, "β": 119.18}, "vCPU_hours": 0.21, "longest_run": "Our DFT code, revPBE single point with band energies (6 atoms, 525 k-points, bands at 2,257 k-points): 20 s on 16 vCPUs (Intel Xeon)"}, {"method": "RPBE", "program": "our DFT code", "values": {"volume": 16.33, "a": 9.14, "b": 3.15, "c": 7.799, "β": 119.18}, "vCPU_hours": 0.18, "longest_run": "Our DFT code, RPBE single point with band energies (6 atoms, 525 k-points, bands at 2,257 k-points): 16 s on 16 vCPUs (AMD EPYC)"}], "GGAs with dispersion forces": [{"method": "BEEF-vdW", "program": "VASP 6.6.1", "values": {"volume": 16.22, "a": 9.13, "b": 3.137, "c": 7.786, "β": 119.18}}, {"method": "optB86b-vdW", "program": "VASP 6.6.1", "values": {"volume": 15.82, "a": 9.05, "b": 3.115, "c": 7.714, "β": 119.19}}, {"method": "optB88-vdW", "program": "VASP 6.6.1", "values": {"volume": 16.18, "a": 9.096, "b": 3.15, "c": 7.766, "β": 119.24}}, {"method": "PBE+D3", "program": "our DFT code", "values": {"volume": 15.61, "a": 9.02, "b": 3.094, "c": 7.686, "β": 119.16}, "vCPU_hours": 0.19, "longest_run": "Our DFT code, PBE+D3 relaxation (6 atoms, 450 k-points, 6 steps): 13 s on 4 vCPUs (AMD EPYC)"}, {"method": "rev-vdW-DF2", "program": "VASP 6.6.1", "values": {"volume": 15.89, "a": 9.06, "b": 3.121, "c": 7.724, "β": 119.2}}, {"method": "revPBE+D3", "program": "our DFT code", "values": {"volume": 15.39, "a": 8.992, "b": 3.073, "c": 7.653, "β": 119.15}, "vCPU_hours": 0.21, "longest_run": "Our DFT code, revPBE+D3 single point with band energies (6 atoms, 525 k-points, bands at 2,242 k-points): 20 s on 16 vCPUs (Intel Xeon)"}, {"method": "rVV10", "program": "VASP 6.6.1", "values": {"volume": 16.64, "a": 9.185, "b": 3.171, "c": 7.851, "β": 119.18}}, {"method": "vdW-DF-cx", "program": "VASP 6.6.1", "values": {"volume": 15.6, "a": 9.015, "b": 3.098, "c": 7.679, "β": 119.18}}, {"method": "vdW-DF2", "program": "VASP 6.6.1", "values": {"volume": 17.85, "a": 9.369, "b": 3.276, "c": 8.005, "β": 119.31}}, {"method": "vdW-DF3-opt2", "program": "VASP 6.6.1", "values": {"volume": 15.84, "a": 9.052, "b": 3.118, "c": 7.717, "β": 119.2}}], "meta-GGAs": [{"method": "LAK", "program": "VASP 6.6.1", "values": {"volume": 16.14, "a": 9.084, "b": 3.141, "c": 7.781, "β": 119.21}}, {"method": "MS2", "program": "VASP 6.6.1", "values": {"volume": 15.32, "a": 8.963, "b": 3.074, "c": 7.641, "β": 119.15}}, {"method": "OFR2", "program": "VASP 6.6.1", "values": {"volume": 15.54, "a": 8.97, "b": 3.106, "c": 7.667, "β": 119.19}}, {"method": "revTPSS", "program": "VASP 6.6.1", "values": {"volume": 15.42, "a": 9.009, "b": 3.069, "c": 7.659, "β": 119.13}}, {"method": "r²SCAN", "program": "our DFT code", "values": {"volume": 15.7, "a": 8.995, "b": 3.112, "c": 7.711, "β": 119.2}, "vCPU_hours": 0.32, "longest_run": "Our DFT code, r²SCAN single point (6 atoms, 1,080 k-points): 24 s on 4 vCPUs (AMD EPYC)"}, {"method": "r²SCAN", "program": "VASP 6.6.1", "values": {"volume": 15.72, "a": 8.999, "b": 3.114, "c": 7.711, "β": 119.21}}, {"method": "r²SCAN", "program": "ABINIT 10.8.3", "values": {"volume": 15.78, "a": 9.011, "b": 3.118, "c": 7.719, "β": 119.21}}, {"method": "r²SCAN+D3", "program": "our DFT code", "values": {"volume": 15.5, "a": 8.964, "b": 3.096, "c": 7.679, "β": 119.19}, "vCPU_hours": 0.39, "longest_run": "Our DFT code, r²SCAN+D3 relaxation (6 atoms, 450 k-points, 6 steps): 35 s on 16 vCPUs (Intel Xeon)"}, {"method": "r²SCAN+D4", "program": "our DFT code", "values": {"volume": 15.57, "a": 8.975, "b": 3.102, "c": 7.69, "β": 119.19}, "vCPU_hours": 0.3, "longest_run": "Our DFT code, r²SCAN+D4 single point with band energies (6 atoms, 525 k-points, bands at 2,243 k-points): 28 s on 16 vCPUs (Intel Xeon)"}, {"method": "r²SCAN+rVV10", "program": "our DFT code", "values": {"volume": 15.56, "a": 8.975, "b": 3.1, "c": 7.689, "β": 119.19}, "vCPU_hours": 0.38, "longest_run": "Our DFT code, r²SCAN+rVV10 single point with band energies (6 atoms, 525 k-points, bands at 637 k-points): 22 s on 16 vCPUs (AMD EPYC)"}, {"method": "r²SCAN-L", "program": "VASP 6.6.1", "values": {"volume": 15.95, "a": 9.045, "b": 3.135, "c": 7.737, "β": 119.27}}, {"method": "SCAN", "program": "VASP 6.6.1", "values": {"volume": 15.4, "a": 8.942, "b": 3.093, "c": 7.65, "β": 119.13}}], "hybrid functionals": [{"method": "B3LYP", "program": "our DFT code", "values": {"volume": 16.32, "a": 9.098, "b": 3.158, "c": 7.816, "β": 119.31}, "vCPU_hours": 1.3, "longest_run": "Our DFT code, B3LYP single point (6 atoms, 135 k-points, spin-polarised): 78 s on 16 vCPUs (Intel Xeon)"}, {"method": "HSE06", "program": "our DFT code", "values": {"volume": 15.49, "a": 8.988, "b": 3.082, "c": 7.69, "β": 119.22}, "vCPU_hours": 1.9, "longest_run": "Our DFT code, HSE06 single point (6 atoms, 135 k-points, spin-polarised): 3.0 min on 16 vCPUs (Intel Xeon)"}, {"method": "HSE06", "program": "VASP 6.6.1", "values": {"volume": 15.49, "a": 8.998, "b": 3.073, "c": 7.694, "β": 119.13}}, {"method": "HSE06+D3", "program": "our DFT code", "values": {"volume": 14.96, "a": 8.905, "b": 3.037, "c": 7.605, "β": 119.21}, "vCPU_hours": 1.5, "longest_run": "Our DFT code, HSE06+D3 relaxation (6 atoms, 135 k-points, 7 steps): 73 s on 16 vCPUs (Intel Xeon)"}, {"method": "HSEsol", "program": "our DFT code", "values": {"volume": 15.18, "a": 8.932, "b": 3.059, "c": 7.64, "β": 119.22}, "vCPU_hours": 4.4, "longest_run": "Our DFT code, HSEsol relaxation (6 atoms, 135 k-points, 6 steps): 3.1 min on 16 vCPUs (Intel Xeon)"}, {"method": "PBE0", "program": "our DFT code", "values": {"volume": 15.48, "a": 8.983, "b": 3.08, "c": 7.691, "β": 119.22}, "vCPU_hours": 1.6, "longest_run": "Our DFT code, PBE0 single point (6 atoms, 135 k-points, spin-polarised): 2.7 min on 16 vCPUs (AMD EPYC)"}, {"method": "r²SCAN0", "program": "our DFT code", "values": {"volume": 15.3, "a": 8.927, "b": 3.074, "c": 7.665, "β": 119.19}, "vCPU_hours": 1.4, "longest_run": "Our DFT code, r²SCAN0 single point (6 atoms, 135 k-points, spin-polarised): 82 s on 16 vCPUs (AMD EPYC)"}, {"method": "r²SCANh", "program": "our DFT code", "values": {"volume": 15.53, "a": 8.97, "b": 3.094, "c": 7.697, "β": 119.23}, "vCPU_hours": 1.5, "longest_run": "Our DFT code, r²SCANh single point (6 atoms, 135 k-points, spin-polarised): 1.7 min on 16 vCPUs (AMD EPYC)"}]}}